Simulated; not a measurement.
{"material": "amorphous SiO₂/largely crystalline HfO₂ with an oxide layer of 75% Zr and 25% Ce", "family": "dipole layers between amorphous silica and largely crystalline hafnia", "design": {"dopant": "Ce", "codopant": "Zr", "share": 75}, "added_cations_1e14_per_cm2": {"Ce": 1.81, "Zr": 5.44}, "method": "Learned potentials made this structure. NEP89 quenched the two films, and PET-MAD relaxed them, and then, with every mass set to 25 u, melted the middle of the stack at 5000 K, held it at 3200 K for 4.5 ps, cooled it to 1400 K in 9 ps and then to 100 K, and relaxed it. r²SCAN at 500 eV (PAW, Γ point, dipole correction) then relaxed it for up to 12 steps, towards 0.12 eV/Å. Atoms tagged 0 stayed where the potentials put them, and those tagged 2 moved as one body. The undoped stacks' and crystalline oxides' values were calculated beforehand in the DFT code, with the same PAW files. A threshold shift is the vacuum step of a blank, which is the same stack with a layer of HfO₂, less this stack's.", "check_against_measurements": "This method missed its check: for six elements, differences between mean shifts were 0.32 V off, where 0.25 was allowed and predicting no change gives 0.44. That supports a large change's direction, and not its size. The other quantities are unchecked. No measured shift was compared for Ce. No measured shift was compared for Zr.", "limits": "There is no silicon channel, gate metal or fixed charge, and the layer was put at the interface by hand. The potentials have no explicit long-range electrostatics. PET-MAD's energies favour large dipoles more than r²SCAN's do, so it probably exaggerates differences between layers. The slab's free faces can set its gap. The melt's height is fixed by an assumed volume for each oxide, which the added thickness mostly repeats.", "note": "This is one small glass. Its step scatters from glass to glass by 0.6 to 1.2 V, depending on the layer, so only the mean of many is a prediction. A state's shares are as the DFT code divides it among the atoms, and another division would give other shares.", "zero_of_the_shifts": "The blank only adds HfO₂ to HfO₂, which should shift nothing, yet its vacuum step lies 0.26 ± 0.05 V from that of the stack with no layer, for an unknown cause. So the zero of these shifts is unsure by about that much, and those from the blank were mostly more negative than the measured ones.", "threshold_shift_of_all_cells_V": {"mean": -0.289, "standard_error": 0.06, "cells": 124, "mean_from_the_stack_with_no_layer": -0.02}, "r2SCAN": {"vacuum_step_hafnia_less_silica_eV": -0.106, "slab_gap_eV": 1.307, "highest_filled_state_shares": {"Si": 0.0, "O": 0.96, "Hf": 0.04, "Ce": 0.0, "Zr": 0.0}, "lowest_empty_state_shares": {"Si": 0.0, "O": 0.03, "Hf": 0.0, "Ce": 0.97, "Zr": 0.0}, "threshold_shift_V": -0.855, "largest_force_left_eV_per_angstrom": 0.109, "dopants": {"Ce": {"effective_coordination_number": 4.61, "oxygen_bond_angstrom": 2.2, "share_of_its_oxygens_on_Si": 0.55, "share_of_its_oxygens_on_Hf": 0.36}, "Zr": {"effective_coordination_number": 5.31, "oxygen_bond_angstrom": 2.076, "share_of_its_oxygens_on_Si": 0.41, "share_of_its_oxygens_on_Hf": 0.59}}, "Si_O_Si_bridges": 39, "oxygens_on_one_Si": 17, "O_O_bonds": 0}, "structure_from_the_learned_potentials": {"cell_angstrom": [10.5, 10.5, 29.0], "elements": "Si O Si O O Si Si O Si O O O O Si O Si O O O O Si O Si O O Si Si Si O O O O Si O O Si O O O Si O O O Si O Si O O O O O O O Si Si O O O O O O O Si Si Si O Si O O Si O O Hf Hf Hf Hf Hf O O O Hf Hf O Hf Hf O O O O O O Hf O O O O O O Hf Hf O Hf O O O O O O Hf O O O Hf O Hf O Hf Hf O O O O O Hf O Hf O O O O O Hf Hf O Hf Hf O O O O O O O O O Ce O O O O Zr Zr O O Zr O O Ce O O Zr Zr O O O Zr O O", "tags": "111100101001000000000101111000010101001010100010101100110001111111110011222122222111221121121212111112121112121222121121221212121221122121112122111111111111111111111111", "positions_angstrom": [[7.762, 5.07, 8.758], [6.211, 1.466, 11.447], [8.526, 0.774, 15.477], [10.408, 7.871, 9.525], [0.617, 8.298, 5.577], [5.634, 7.336, 8.257], [7.008, 5.257, 11.652], [6.863, 6.361, 8.707], [0.161, 5.161, 11.648], [8.092, 10.269, 7.653], [0.619, 5.64, 5.712], [4.817, 7.76, 9.588], [3.835, 1.949, 5.086], [0.667, 4.243, 6.542], [4.625, 6.351, 7.431], [8.202, 0.136, 6.058], [4.425, 3.103, 7.328], [7.179, 9.641, 5.246], [0.771, 4.534, 8.141], [8.822, 2.155, 8.287], [4.677, 1.736, 8.166], [6.959, 6.896, 11.828], [8.435, 2.931, 6.92], [2.451, 8.907, 9.466], [7.483, 4.507, 10.255], [4.908, 4.706, 13.379], [4.679, 1.113, 10.991], [1.352, 7.004, 6.172], [7.817, 1.752, 5.935], [5.42, 7.312, 5.085], [9.778, 3.491, 6.22], [9.36, 6.089, 11.572], [3.579, 0.453, 5.729], [7.706, 4.584, 12.965], [2.006, 3.444, 6.11], [3.777, 8.678, 10.452], [9.753, 10.49, 5.578], [1.272, 7.04, 7.806], [3.294, 8.2, 11.913], [5.799, 8.831, 5.651], [4.607, 10.056, 10.583], [2.869, 7.014, 5.624], [2.675, 6.672, 14.52], [7.788, 0.97, 8.701], [6.238, 1.427, 8.49], [0.658, 9.84, 6.074], [9.238, 5.712, 8.645], [2.009, 0.063, 5.52], [1.004, 1.616, 12.859], [0.725, 9.852, 7.683], [8.101, 0.278, 10.115], [0.99, 5.595, 12.962], [3.978, 0.544, 7.307], [3.627, 3.347, 5.932], [2.116, 5.256, 14.067], [3.771, 1.418, 12.268], [5.976, 8.555, 7.244], [4.214, 4.76, 5.333], [7.401, 4.099, 7.443], [5.293, 6.144, 14.09], [3.299, 4.374, 13.345], [4.11, 1.909, 9.679], [10.087, 2.344, 12.675], [0.31, 5.916, 8.918], [7.568, 0.608, 11.64], [5.443, 4.749, 11.861], [1.076, 8.616, 8.725], [5.462, 3.507, 14.34], [4.566, 9.791, 5.168], [4.319, 6.324, 5.828], [8.824, 1.449, 12.218], [1.024, 5.607, 10.336], [6.731, 4.448, 22.383], [9.318, 2.695, 23.482], [4.068, 9.697, 23.475], [5.215, 6.36, 19.82], [9.32, 9.695, 23.479], [8.171, 0.948, 23.907], [5.322, 6.196, 21.899], [2.6, 6.197, 22.094], [1.484, 4.448, 22.386], [8.114, 5.435, 17.625], [3.845, 2.952, 18.452], [10.278, 3.162, 19.745], [9.317, 6.194, 23.481], [5.362, 4.451, 23.858], [7.398, 1.603, 14.683], [1.51, 4.191, 20.208], [0.111, 7.95, 23.848], [9.392, 1.4, 19.369], [8.151, 9.639, 19.26], [1.484, 7.948, 22.378], [4.293, 1.441, 15.794], [8.17, 4.448, 23.91], [4.216, 7.958, 16.648], [0.111, 4.443, 23.856], [10.305, 3.592, 11.647], [9.128, 7.052, 17.313], [1.11, 10.1, 16.171], [7.788, 0.798, 18.21], [5.793, 10.191, 17.846], [6.733, 7.943, 22.38], [4.221, 8.426, 19.645], [2.597, 2.7, 22.098], [6.723, 1.036, 20.221], [5.924, 4.419, 20.185], [10.435, 9.769, 17.729], [0.073, 2.69, 21.9], [5.274, 2.451, 19.82], [7.852, 6.194, 22.088], [3.884, 4.755, 16.642], [5.318, 2.706, 21.898], [6.734, 0.948, 22.38], [2.597, 9.698, 22.086], [5.866, 9.604, 19.788], [5.36, 0.949, 23.847], [4.564, 9.875, 16.241], [2.746, 9.814, 19.469], [8.171, 7.941, 23.907], [1.322, 1.581, 15.742], [7.846, 2.7, 22.093], [2.921, 7.952, 23.905], [4.21, 0.651, 19.953], [4.068, 2.699, 23.484], [0.579, 8.328, 15.316], [1.482, 0.948, 22.38], [7.87, 10.073, 16.403], [2.921, 0.946, 23.906], [1.238, 8.536, 20.015], [0.07, 9.699, 21.894], [5.362, 7.948, 23.851], [9.033, 8.358, 15.837], [2.552, 4.417, 18.446], [2.92, 4.451, 23.915], [4.069, 6.198, 23.484], [10.178, 9.885, 19.727], [5.32, 9.694, 21.891], [9.655, 2.928, 14.142], [1.296, 0.721, 20.169], [8.904, 4.407, 19.143], [0.076, 6.193, 21.901], [6.6, 7.814, 20.336], [0.111, 0.943, 23.854], [7.844, 9.695, 22.098], [0.738, 3.503, 17.923], [2.79, 1.793, 14.025], [2.666, 9.94, 14.654], [6.249, 6.256, 18.08], [7.003, 7.339, 15.643], [3.422, 5.955, 19.142], [5.062, 3.098, 16.61], [0.093, 3.186, 16.038], [6.64, 4.456, 16.32], [1.557, 4.251, 15.183], [5.211, 6.395, 16.262], [5.437, 9.336, 14.522], [2.743, 10.066, 17.462], [9.136, 8.187, 11.663], [9.788, 10.455, 14.929], [7.38, 9.659, 12.323], [7.676, 3.642, 14.657], [6.546, 7.945, 13.706], [8.606, 7.983, 13.879], [9.068, 4.56, 16.017], [6.374, 2.365, 18.04], [2.023, 8.331, 13.577], [8.981, 1.821, 16.692], [0.466, 8.661, 12.389]]}, "structure_after_r2SCAN": {"cell_angstrom": [10.5, 10.5, 29.0], "elements": "Si O Si O O Si Si O Si O O O O Si O Si O O O O Si O Si O O Si Si Si O O O O Si O O Si O O O Si O O O Si O Si O O O O O O O Si Si O O O O O O O Si Si Si O Si O O Si O O Hf Hf Hf Hf Hf O O O Hf Hf O Hf Hf O O O O O O Hf O O O O O O Hf Hf O Hf O O O O O O Hf O O O Hf O Hf O Hf Hf O O O O O Hf O Hf O O O O O Hf Hf O Hf Hf O O O O O O O O O Ce O O O O Zr Zr O O Zr O O Ce O O Zr Zr O O O Zr O O", "tags": "111100101001000000000101111000010101001010100010101100110001111111110011222122222111221121121212111112121112121222121121221212121221122121112122111111111111111111111111", "positions_angstrom": [[7.768, 5.074, 8.745], [6.159, 1.479, 11.423], [8.424, 0.764, 15.387], [10.387, 7.863, 9.5], [0.617, 8.298, 5.577], [5.634, 7.336, 8.257], [6.988, 5.289, 11.611], [6.863, 6.361, 8.707], [0.112, 5.184, 11.615], [8.092, 10.269, 7.653], [0.619, 5.64, 5.712], [4.819, 7.779, 9.582], [3.835, 1.949, 5.086], [0.667, 4.243, 6.542], [4.625, 6.351, 7.431], [8.202, 0.136, 6.058], [4.425, 3.103, 7.328], [7.179, 9.641, 5.246], [0.771, 4.534, 8.141], [8.822, 2.155, 8.287], [4.677, 1.736, 8.166], [6.919, 6.929, 11.769], [8.435, 2.931, 6.92], [2.44, 8.881, 9.471], [7.494, 4.511, 10.238], [4.849, 4.742, 13.294], [4.621, 1.125, 10.992], [1.352, 7.004, 6.172], [7.817, 1.752, 5.935], [5.42, 7.312, 5.085], [9.778, 3.491, 6.22], [9.311, 6.106, 11.495], [3.579, 0.453, 5.729], [7.673, 4.638, 12.938], [2.006, 3.444, 6.11], [3.761, 8.663, 10.463], [9.753, 10.49, 5.578], [1.272, 7.04, 7.806], [3.288, 8.158, 11.916], [5.799, 8.831, 5.651], [4.551, 10.061, 10.61], [2.869, 7.014, 5.624], [2.596, 6.65, 14.534], [7.788, 0.97, 8.701], [6.238, 1.427, 8.49], [0.658, 9.84, 6.074], [9.236, 5.723, 8.59], [2.009, 0.063, 5.52], [0.93, 1.62, 12.794], [0.725, 9.852, 7.683], [8.053, 0.251, 10.107], [0.904, 5.633, 12.948], [3.978, 0.544, 7.307], [3.627, 3.347, 5.932], [2.057, 5.248, 14.013], [3.704, 1.466, 12.249], [5.976, 8.555, 7.244], [4.214, 4.76, 5.333], [7.401, 4.099, 7.443], [5.215, 6.18, 14.013], [3.238, 4.426, 13.224], [4.082, 1.906, 9.662], [10.025, 2.367, 12.621], [0.302, 5.924, 8.91], [7.507, 0.618, 11.622], [5.421, 4.775, 11.787], [1.068, 8.609, 8.726], [5.387, 3.541, 14.258], [4.566, 9.791, 5.168], [4.319, 6.324, 5.828], [8.766, 1.476, 12.15], [1.013, 5.619, 10.327], [6.568, 4.525, 22.308], [9.156, 2.772, 23.406], [3.906, 9.774, 23.399], [5.113, 6.424, 19.744], [9.158, 9.771, 23.404], [8.009, 1.025, 23.832], [5.159, 6.272, 21.823], [2.438, 6.274, 22.019], [1.322, 4.525, 22.31], [8.01, 5.438, 17.559], [3.743, 3.044, 18.383], [10.191, 3.177, 19.669], [9.155, 6.27, 23.406], [5.2, 4.527, 23.783], [7.308, 1.6, 14.577], [1.396, 4.261, 20.123], [-0.051, 8.027, 23.772], [9.263, 1.449, 19.253], [8.008, 9.702, 19.177], [1.322, 8.025, 22.303], [4.178, 1.495, 15.721], [8.008, 4.525, 23.834], [4.124, 8.001, 16.58], [-0.051, 4.52, 23.78], [10.261, 3.615, 11.6], [9.048, 7.036, 17.243], [1.007, 10.102, 16.124], [7.655, 0.851, 18.122], [5.673, 10.262, 17.758], [6.571, 8.02, 22.304], [4.084, 8.503, 19.552], [2.435, 2.777, 22.022], [6.591, 1.106, 20.142], [5.831, 4.491, 20.115], [10.291, 9.782, 17.644], [-0.089, 2.767, 21.824], [5.157, 2.524, 19.748], [7.69, 6.27, 22.012], [3.789, 4.813, 16.549], [5.156, 2.783, 21.823], [6.572, 1.024, 22.304], [2.435, 9.775, 22.011], [5.728, 9.679, 19.711], [5.198, 1.026, 23.771], [4.45, 9.914, 16.178], [2.619, 9.885, 19.416], [8.009, 8.017, 23.832], [1.208, 1.576, 15.686], [7.684, 2.776, 22.018], [2.759, 8.028, 23.83], [4.073, 0.739, 19.864], [3.906, 2.776, 23.409], [0.5, 8.332, 15.256], [1.32, 1.024, 22.305], [7.757, 10.081, 16.318], [2.758, 1.023, 23.83], [1.098, 8.62, 19.949], [-0.092, 9.776, 21.819], [5.199, 8.025, 23.775], [8.935, 8.362, 15.798], [2.433, 4.495, 18.379], [2.758, 4.528, 23.84], [3.907, 6.275, 23.408], [10.03, 9.944, 19.661], [5.158, 9.77, 21.816], [9.578, 2.949, 14.078], [1.138, 0.808, 20.086], [8.81, 4.408, 19.058], [-0.086, 6.27, 21.826], [6.462, 7.887, 20.256], [-0.051, 1.02, 23.778], [7.682, 9.772, 22.022], [0.657, 3.508, 17.846], [2.686, 1.836, 14.001], [2.58, 9.969, 14.604], [6.152, 6.292, 17.996], [6.922, 7.388, 15.568], [3.326, 6.013, 19.066], [4.953, 3.154, 16.548], [-0.008, 3.19, 15.984], [6.542, 4.487, 16.241], [1.514, 4.156, 15.061], [5.114, 6.439, 16.191], [5.316, 9.35, 14.447], [2.637, 10.1, 17.395], [9.097, 8.213, 11.66], [9.694, 10.456, 14.848], [7.322, 9.678, 12.316], [7.584, 3.638, 14.596], [6.463, 7.988, 13.644], [8.553, 7.985, 13.816], [8.975, 4.56, 15.959], [6.26, 2.429, 17.961], [1.972, 8.32, 13.572], [8.869, 1.835, 16.583], [0.466, 8.673, 12.338]]}, "run_times": ["melt and quench of 2 cells with the learned potential PET-MAD, 64 runs (168 atoms): 2,177 to 7,781 s each on 4 vCPUs (AMD EPYC, Intel Xeon).", "r²SCAN relaxation, 128 runs (168 atoms): 385 to 3,536 s each on 16 vCPUs (AMD EPYC, Intel Xeon).", "HSE06 single point, 4 runs (168 atoms): 550 to 2,776 s each on 16 vCPUs (AMD EPYC, Intel Xeon)."]}